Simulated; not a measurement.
{"material": "amorphous Al₆₇Sc₃₃ oxide", "nominal_atomic_percent": {"Al": 26.8, "O": 60.0, "Sc": 13.2}, "how_its_cells_were_made": "The learned potential PET-MAD-S 1.6 cooled 6 melts of about 100 atoms (starting temperature 3200 to 3800 K) at 71 to 83 K/ps, with its pressure corrected to DFT's, to 45% of their starting temperature, and then to 300 K in a few ps. VASP, in r²SCAN+rVV10 without spin, then relaxed each glass's atoms and volume at 0 K. Springs kept the hot anions from pairing. So fast a quench leaves more disorder than a real glass has, and the composition may really crystallise or unmix.", "cell": "Number 6 of 6. One cell's values scatter about the glass's.", "atoms_in_the_cell": {"Al": 27, "O": 60, "Sc": 13}, "structure": {"method": "A learned potential's quench, last relaxed in r²SCAN+rVV10 by our DFT code.", "cubic_cell_side_angstrom": 10.375, "positions_angstrom": {"Al": [[4.75, 9.23, 2.22], [7.07, 8.54, 0.53], [1.48, 2.82, 8.81], [1.23, 6.58, 5.99], [4.57, 6.02, 1.84], [0.55, 3.84, 6.06], [3.24, 2.63, 6.14], [1.84, 6.07, 3.0], [9.05, 3.64, 0.27], [0.6, 9.02, 8.98], [8.75, 2.16, 7.42], [2.72, 8.62, 7.23], [6.33, 3.0, 5.59], [4.46, 8.28, 9.69], [7.11, 8.23, 3.56], [2.09, 8.77, 1.34], [0.55, 1.28, 0.69], [4.92, 1.88, 1.58], [6.06, 7.34, 6.98], [5.8, 5.79, 4.65], [8.69, 0.32, 9.89], [7.01, 4.09, 2.52], [6.61, 10.09, 8.22], [3.79, 7.81, 4.36], [10.03, 3.29, 3.46], [8.22, 0.81, 4.86], [8.43, 7.58, 8.65]], "O": [[5.14, 7.04, 8.45], [6.53, 1.31, 5.09], [0.92, 2.46, 4.85], [0.07, 2.74, 7.48], [9.13, 0.83, 6.32], [8.15, 9.72, 3.87], [0.73, 2.35, 2.23], [4.55, 6.88, 0.37], [2.21, 4.47, 9.01], [1.23, 9.53, 7.41], [1.58, 8.04, 10.11], [8.77, 1.95, 3.64], [3.2, 8.55, 2.84], [2.97, 5.31, 1.86], [9.99, 5.39, 10.36], [3.38, 2.37, 2.26], [9.55, 4.31, 4.93], [2.32, 6.91, 7.38], [2.22, 1.78, 10.21], [3.36, 1.22, 5.07], [3.48, 8.86, 5.73], [4.68, 6.43, 3.52], [2.34, 6.62, 4.6], [5.02, 1.93, 10.21], [7.66, 6.63, 7.4], [6.26, 9.07, 6.78], [2.52, 1.84, 7.61], [10.12, 7.58, 8.45], [6.19, 8.17, 1.98], [0.2, 5.45, 6.92], [0.93, 7.44, 2.27], [5.95, 9.31, 9.74], [8.64, 7.48, 2.78], [7.79, 1.31, 8.69], [0.05, 0.16, 9.68], [5.34, 0.94, 7.75], [0.27, 3.0, 10.14], [8.22, 9.32, 8.69], [7.16, 6.9, 4.81], [4.81, 3.39, 6.34], [7.55, 3.97, 9.76], [6.53, 4.24, 4.28], [7.49, 3.23, 6.89], [2.34, 4.17, 6.21], [8.9, 1.73, 0.73], [1.15, 10.24, 1.78], [3.71, 9.43, 0.65], [5.39, 8.91, 4.14], [8.19, 9.78, 0.95], [5.05, 4.41, 8.83], [6.45, 2.58, 2.05], [0.65, 4.82, 2.82], [7.72, 7.07, 10.19], [8.72, 4.2, 2.06], [6.06, 5.17, 1.56], [5.55, 0.38, 2.21], [3.62, 9.27, 8.5], [4.97, 6.23, 6.09], [0.8, 10.17, 4.52], [10.22, 7.4, 5.2]], "Sc": [[3.81, 5.18, 7.53], [6.19, 5.65, 9.86], [1.94, 1.16, 3.44], [3.73, 0.79, 9.2], [0.97, 6.09, 9.08], [5.0, 10.32, 5.63], [8.84, 6.02, 5.76], [6.16, 2.78, 8.72], [9.64, 6.12, 1.78], [10.14, 8.7, 3.58], [0.83, 0.76, 6.22], [7.64, 0.96, 2.2], [2.08, 3.55, 1.23]]}}, "density": {"method": "The volume that VASP's r²SCAN+rVV10 gave after the learned potential's quench.", "known_error": "It was 4% from the measured density (root mean square) in 45 oxide glasses and dense films.", "g_per_cm3": 3.38}, "thermal_conductivity": {"method": "Calculated by the harmonic theory of Allen and Feldman, in r²SCAN+rVV10 without spin, by our plane-wave PAW DFT code. That relaxed the cell's atoms again at its volume, to 0.003 eV/Å, and found its force constants by perturbation theory, at 500 eV and Γ. They were interpolated to 4×4×4 wavevectors, with the long-ranged forces of the Born charges. A mode's diffusivity sums its couplings to the others by the heat flux, and we gave that sum's delta function a Gaussian's standard deviation of 1.4 meV, which is four spacings of the lower half of the modes. The modes have Bose–Einstein statistics, and the structure is frozen at every temperature. Anharmonicity, the long free paths of sound waves, any electrons' heat and a film's interfaces are left out.", "known_error": "It usually reads low, and it failed its check on films. For about 55 bulk oxide glasses at room temperature, it gave a median 0.8 of the measured value, and 0.65 to 1.1 for eight in ten. About a quarter of those were measured as diffusivities, which we multiplied by our own heat capacities. For 19 oxide and nitride films the median was 0.8 too, but that range was 0.5 to 1.6, and it predicted the changes between one laboratory's films no better than assuming none. In–Zn and In–Ga–Zn oxides read 0.45 to 0.75, and no oxide of Hf or Zr could be checked. Other temperatures are nearly unchecked, and the cold values can be much lower still, as Si₃N₄'s was at 100 K.", "cautions": ["Some of these results are doubtful; see the notes after them."], "at_300_k_w_per_m_k": 1.42, "along_x_y_and_z_at_300_k_w_per_m_k": [1.44, 1.42, 1.4], "by_temperature_w_per_m_k": {"100 K": 0.579, "150 K": 0.892, "200 K": 1.13, "250 K": 1.3, "300 K": 1.42, "400 K": 1.58, "500 K": 1.66, "600 K": 1.72}, "notes_on_the_results": {"cautions": ["In this cell, halving or doubling the Gaussian changes the value at 100 K by 10%."]}}, "dielectric_response": {"method": "Perturbation theory in r²SCAN+rVV10 by our DFT code, on a shifted 2×2×2 mesh, with the ions' part from the harmonic modes at Γ. One soft mode can dominate that part in a cell.", "known_error": "These weren't themselves checked against measurements. In 356 oxide cells both constants were a median 2% above those of a method in VASP, whose static constant erred by about 25% against measured oxides. That one was 1.6 to 1.8 times too high for five of nine films with much La or Zr, and only 0.4 to 0.6 of the four highest measured constants, those of Nb₂O₅, SrTa₂O₆, LaLuO₃ and a bismuth borate.", "electronic_dielectric_constant": 3.31, "static_dielectric_constant": 12.7, "mean_born_charges_e": {"Al": 2.79, "O": -2.03, "Sc": 3.58}}, "run_times": ["r²SCAN+rVV10 relaxation, perturbation theory with a field and Allen–Feldman sums in our DFT code (100 atoms): 387 s on 16 vCPUs (AMD EPYC)."]}